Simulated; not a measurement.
{"material": "amorphous W₇₀B₃₀", "nominal_atomic_percent": {"B": 30, "W": 70}, "how_its_cells_were_made": "The learned potential PET-MAD-S 1.6 cooled 6 melts of about 100 atoms (starting temperature 4500 K) at 120 K/ps, with its pressure corrected to DFT's, to 45% of their starting temperature, and then to 300 K in a few ps. VASP, in r²SCAN at one k-point, without spin, then relaxed each glass's atoms and volume at 0 K. So fast a quench leaves more disorder than a real glass has, and the composition may really crystallise or unmix.", "cells": 6, "density": {"method": "The volume that VASP's r²SCAN gave after the learned potential's quench.", "known_error": "Against 31 measured amorphous metals it was 3% high on average, and its root-mean-square error in a change was 9%.", "g_per_cm3": 16.6}, "resistivity": {"method": "Calculated by the Kubo–Greenwood formula, in r²SCAN without spin, by our plane-wave PAW DFT code, at 500 eV on a shifted 3×3×3 mesh. The formula's delta function is broadened to a half-width of 0.1 eV at 1/e of its height. The cells' conductivities are averaged over the axes and then over the cells. The structure is VASP's relaxed one, with no thermal motion, so the temperature enters only by the Fermi function. Spin–orbit coupling, localisation beyond the cell, and a real sample's impurities, voids and surfaces are left out.", "known_error": "It narrowly missed our bar on 93 measured amorphous metals with under 40% of Mn, Fe and Co. It was about 10% low on average, and the root-mean-square error of the logarithm was 26% (32% among films), against 53% for one constant. By a split made afterwards, the 71 that are based on transition metals give 21% against 28%, with 83% of clearly different pairs in the right order, where our bar is 85%. All ten that measure over 300 µΩ cm came out at 0.4 to 0.7 of that. Only one of the 93 held nitrogen, and none was a boride or phosphide of an early transition metal.", "numerical_tests": "In tests on other cells, a 4×4×4 mesh moved seven resistivities by −2 to +7%. In PBEsol, 200 atoms moved three glasses' by about 1%, and raised a better conductor's by 19%. Our own sum on VASP's matrix elements agreed within 3% in three cells, in r²SCAN and PBEsol.", "cautions": ["Some of these results are doubtful; see the notes after them."], "at_300_k_microohm_cm": 164.0, "its_standard_error_over_the_cells": 4.0, "by_cell_microohm_cm": {"1": 158.0, "2": 149.0, "3": 170.0, "4": 169.0, "5": 162.0, "6": 176.0}, "at_other_broadenings_microohm_cm": {"0.05 eV": 179.0, "0.2 eV": 155.0, "0.4 eV": 150.0}, "notes_on_the_results": {"cautions": ["In cells 3, 4 and 6, the program found no broadening at which the conductivity is level at 300 K.", "Among the checked alloys that were calculated at 100 to 200 µΩ cm, one constant did as well as this method (22%), so a small difference from another such alloy may not be real."]}}, "thermal_conductivity": {"method": "The electrons' part is from the same Kubo–Greenwood sums, in r²SCAN without spin, by our plane-wave PAW DFT code. The vibrations' part is by the harmonic theory of Allen and Feldman, in r²SCAN without spin, by our plane-wave PAW DFT code. That relaxed the atoms of cells 1 and 2 again, and found the force constants by perturbation theory, at 500 eV and Γ with the levels smeared by 0.2 eV. They were interpolated to 4×4×4 wavevectors, and the theory's delta function was given a standard deviation of 0.56 to 0.57 meV. The structure is frozen at every temperature. Anharmonicity and the long free paths of sound waves are left out.", "known_error": "It failed our check on 17 totals from laboratories, with a root-mean-square error of the logarithm of 44%, against 42% for a guess from one resistivity for all. Without one paper's three Fe–Sn films, whose values are indirect, those are 27 and 39%. By a split made afterwards, the seven non-magnetic ones, all bulk glasses of Zr or Pd, give 9 and 15%, but are too few to judge by. The electrons' part has the resistivity's error. In five non-magnetic glasses the vibrations' part was 0.4 to 0.8 of what the measured total leaves after the Wiedemann–Franz law. Only room temperature was compared.", "total_at_300_k_w_per_m_k": 5.17, "electrons_part_at_300_k_w_per_m_k": 4.6, "their_lorenz_number_v2_per_k2": 2.51e-08, "vibrations_part_at_300_k_w_per_m_k": 0.57, "total_by_temperature_w_per_m_k": {"100 K": 1.94, "150 K": 2.77, "200 K": 3.57, "250 K": 4.37, "300 K": 5.17, "400 K": 6.77, "500 K": 8.38, "600 K": 9.99}}, "thermopower": {"method": "The same Kubo–Greenwood sums, in r²SCAN without spin, by our plane-wave PAW DFT code.", "known_error": "It isn't converged in the mesh or the broadening, and halving or doubling that flipped its sign in about a third of 270 alloys. In three papers' nine glasses, eight of them based on Ca or Ga, its sign was right, and its root-mean-square error was 4 µV/K, against 6 for guessing zero. It didn't follow their changes with composition.", "at_300_k_microvolt_per_k": -2.9, "its_standard_error_over_the_cells": 2.0, "at_other_broadenings_microvolt_per_k": {"0.05 eV": -2.0, "0.2 eV": -1.6}}, "density_of_states": {"method": "Our sums over the same levels, in r²SCAN without spin, by our plane-wave PAW DFT code, each broadened by exp(−x²/s²) with s = 0.15 eV, and counting both spins.", "known_error": "It wasn't checked against measurements. A measured Sommerfeld coefficient is larger than the bare one, by the electrons' coupling to vibrations and spins.", "at_the_fermi_level_per_ev_and_atom": 0.44, "bare_sommerfeld_coefficient_mj_per_k2_and_mole_of_atoms": 1.0, "by_depth_below_the_fermi_level_per_ev_and_atom": {"0.5 eV": 0.48, "1 eV": 0.56, "1.5 eV": 0.64, "2 eV": 0.75, "2.5 eV": 0.83, "3 eV": 0.87, "3.5 eV": 0.88, "4 eV": 0.83, "4.5 eV": 0.71, "5 eV": 0.56, "5.5 eV": 0.45, "6 eV": 0.4, "6.5 eV": 0.37, "7 eV": 0.3, "7.5 eV": 0.17, "8 eV": 0.14}}, "thermodynamics": {"method": "Our harmonic sums over the modes of cells 1 and 2, in r²SCAN without spin, by our plane-wave PAW DFT code, at constant volume and with no part for electrons or spins.", "known_error": "They weren't checked against measurements. They leave out anharmonicity, expansion, the glass transition and the configurational entropy.", "heat_capacity_j_per_g_k": {"100 K": 0.0973, "150 K": 0.123, "200 K": 0.14, "250 K": 0.152, "300 K": 0.16, "400 K": 0.171, "500 K": 0.176, "600 K": 0.18}, "vibrational_entropy_at_300_k_j_per_k_and_mole_of_atoms": 28.4, "zero_point_energy_mev_per_atom": 48.8}, "run_times": ["r²SCAN ground state and Kubo–Greenwood sums in our DFT code, 6 runs (100 atoms): 97 to 173 s each on 16 vCPUs (AMD EPYC).", "r²SCAN relaxation, perturbation theory and Allen–Feldman sums in our DFT code, 2 runs (100 atoms): 537 to 543 s each on 16 vCPUs (AMD EPYC)."]}